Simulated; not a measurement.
{"series": "Core levels of the products of the adsorption of oxidants on bare AlN(10-10)", "what_changes": "the oxidant", "about": "These values are gathered from the members' own records, and the series may have further members that aren't given here. A pair of members is compared in the methods that have both. The methods disagree on it if two put it in opposite orders, each by more than any stated margin, and it's otherwise too close to tell if one is within that margin. Signs are counted likewise. A percentage is null where the mean size is within the margin. Agreement between methods doesn't show that they're right.", "quantities": [{"quantity": "O 1s binding energy from the clean face's vacuum level, in eV", "methods_and_checks": ["Plane-wave PAW DFT in VASP 6.6.1, as the difference of total energies with and without a core hole, corrected on a surface for the hole's periodic images. Each functional takes the same structure, which r²SCAN+rVV10 in our DFT code relaxed, mostly from a learned potential's proposal. Each element's binding energies are tied to one measured line, so the functionals' agreement on their size shows little, and it's their changes between members that test them. The runs have a frozen core, and on our test molecules r²SCAN's 2p shifts of Al, Si, P and S were on average 6 to 7% larger than all-electron PySCF's, by up to 0.6 eV, and some metals' were off by as large a share or more. A small shift whose initial- and final-state parts nearly cancel can be off by a larger one. A member with unlike atoms of an element gives the sort that its note names. Unless the quantity names an element, that atom can be of another element from one member to the next, as the one that binds comes first. Outside metals each face has its own zero, its vacuum level, so a change of binding energy between faces includes that of their potentials, and spectra wouldn't show it as it stands. Members can differ in their site and coverage, and their own records have the known errors."], "members": [{"member": "H2O", "note": "1s of O in OH, bonded to H, and to Al of the surface; its sort is unchecked against measurements", "r²SCAN": 535.62, "HSE06": 535.54, "PBEsol": 535.69}, {"member": "H2O2", "note": "1s of O in O2, bonded to O, and to Al of the surface; its own record has a doubt; its sort is unchecked against measurements. Its energy was slow to settle, probably as electrons drifted into a level that the hole pulls down, so every functional's value may include some or all of that transfer.", "r²SCAN": 535.46, "HSE06": 535.45, "PBEsol": 535.68}], "agreement": {"margin": 0.1, "all methods": {"on_each_member's_sign": {"agree": 2, "disagree": 0}, "on_each_pair's_order": {"agree": 0, "disagree": 0, "too_close_to_tell": 1}}, "HSE06 against r²SCAN": {"on_each_member's_sign": {"agree": 2, "disagree": 0}, "on_each_pair's_order": {"agree": 0, "disagree": 0, "too_close_to_tell": 1}, "mean_difference": -0.045, "mean_absolute_difference_as_percent_of_the_mean_size": 0.0, "mean_absolute_difference_in_changes_between_members_as_percent_of_their_mean_size": 43.8}, "PBEsol against r²SCAN": {"on_each_member's_sign": {"agree": 2, "disagree": 0}, "on_each_pair's_order": {"agree": 0, "disagree": 0, "too_close_to_tell": 1}, "mean_difference": 0.145, "mean_absolute_difference_as_percent_of_the_mean_size": 0.0, "mean_absolute_difference_in_changes_between_members_as_percent_of_their_mean_size": 93.7}}}, {"quantity": "shift of the named atom's line from the free molecule's, in eV", "methods_and_checks": ["Plane-wave PAW DFT in VASP 6.6.1, as the difference of total energies with and without a core hole, corrected on a surface for the hole's periodic images. Each functional takes the same structure, which r²SCAN+rVV10 in our DFT code relaxed, mostly from a learned potential's proposal. Each element's binding energies are tied to one measured line, so the functionals' agreement on their size shows little, and it's their changes between members that test them. The runs have a frozen core, and on our test molecules r²SCAN's 2p shifts of Al, Si, P and S were on average 6 to 7% larger than all-electron PySCF's, by up to 0.6 eV, and some metals' were off by as large a share or more. A small shift whose initial- and final-state parts nearly cancel can be off by a larger one. A member with unlike atoms of an element gives the sort that its note names. Unless the quantity names an element, that atom can be of another element from one member to the next, as the one that binds comes first. Outside metals each face has its own zero, its vacuum level, so a change of binding energy between faces includes that of their potentials, and spectra wouldn't show it as it stands. Members can differ in their site and coverage, and their own records have the known errors."], "members": [{"member": "H2O", "note": "1s of O in OH, bonded to H, and to Al of the surface; counted from free H2O's O bonded to 2 H; its sort is unchecked against measurements", "r²SCAN": -4.28, "HSE06": -4.36, "PBEsol": -4.21}, {"member": "H2O2", "note": "1s of O in O2, bonded to O, and to Al of the surface; counted from free H2O2's O bonded to H and O; its own record has a doubt; its sort is unchecked against measurements. Its energy was slow to settle, probably as electrons drifted into a level that the hole pulls down, so every functional's value may include some or all of that transfer.", "r²SCAN": -5.42, "HSE06": -5.45, "PBEsol": -5.29}], "agreement": {"margin": 0.1, "all methods": {"on_each_member's_sign": {"agree": 2, "disagree": 0}, "on_each_pair's_order": {"agree": 1, "disagree": 0}}, "HSE06 against r²SCAN": {"on_each_member's_sign": {"agree": 2, "disagree": 0}, "on_each_pair's_order": {"agree": 1, "disagree": 0}, "mean_difference": -0.055, "mean_absolute_difference_as_percent_of_the_mean_size": 1.1, "mean_absolute_difference_in_changes_between_members_as_percent_of_their_mean_size": 4.4}, "PBEsol against r²SCAN": {"on_each_member's_sign": {"agree": 2, "disagree": 0}, "on_each_pair's_order": {"agree": 1, "disagree": 0}, "mean_difference": 0.1, "mean_absolute_difference_as_percent_of_the_mean_size": 2.1, "mean_absolute_difference_in_changes_between_members_as_percent_of_their_mean_size": 5.3}}}, {"quantity": "shift from the substrate's own line, of a surface atom that the species has changed, in eV", "methods_and_checks": ["Plane-wave PAW DFT in VASP 6.6.1, as the difference of total energies with and without a core hole, corrected on a surface for the hole's periodic images. Each functional takes the same structure, which r²SCAN+rVV10 in our DFT code relaxed, mostly from a learned potential's proposal. Each element's binding energies are tied to one measured line, so the functionals' agreement on their size shows little, and it's their changes between members that test them. The runs have a frozen core, and on our test molecules r²SCAN's 2p shifts of Al, Si, P and S were on average 6 to 7% larger than all-electron PySCF's, by up to 0.6 eV, and some metals' were off by as large a share or more. A small shift whose initial- and final-state parts nearly cancel can be off by a larger one. A member with unlike atoms of an element gives the sort that its note names. Unless the quantity names an element, that atom can be of another element from one member to the next, as the one that binds comes first. Outside metals each face has its own zero, its vacuum level, so a change of binding energy between faces includes that of their potentials, and spectra wouldn't show it as it stands. Members can differ in their site and coverage, and their own records have the known errors."], "members": [{"member": "H2O", "note": "2p3/2 of surface Al bonded to 3 N, and to O of the species; its sort is unchecked against measurements", "r²SCAN": 0.3, "HSE06": 0.32, "PBEsol": 0.28}, {"member": "H2O2", "note": "2p3/2 of surface Al bonded to 3 N, and to O of the species; its sort is unchecked against measurements", "r²SCAN": 0.26, "HSE06": 0.3, "PBEsol": 0.24}], "agreement": {"margin": 0.1, "all methods": {"on_each_member's_sign": {"agree": 2, "disagree": 0}, "on_each_pair's_order": {"agree": 0, "disagree": 0, "too_close_to_tell": 1}}, "HSE06 against r²SCAN": {"on_each_member's_sign": {"agree": 2, "disagree": 0}, "on_each_pair's_order": {"agree": 0, "disagree": 0, "too_close_to_tell": 1}, "mean_difference": 0.03, "mean_absolute_difference_as_percent_of_the_mean_size": 10.7, "mean_absolute_difference_in_changes_between_members_as_percent_of_their_mean_size": null}, "PBEsol against r²SCAN": {"on_each_member's_sign": {"agree": 2, "disagree": 0}, "on_each_pair's_order": {"agree": 0, "disagree": 0, "too_close_to_tell": 1}, "mean_difference": -0.02, "mean_absolute_difference_as_percent_of_the_mean_size": 7.1, "mean_absolute_difference_in_changes_between_members_as_percent_of_their_mean_size": null}}}]}